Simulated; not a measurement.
{"formula": "Mg4InGa2", "space_group": "R-3m", "property": "relaxed structure and formation energy", "method": {"name": "r²SCAN", "program": "dft", "known_error": "On alloys and other crystals with few anions or none in our tests, it missed measured formation enthalpies by 0.05 eV per atom and volumes by 1.5% on average. Its competing phases and elements may have used any of our builds. Put on one zero, their energies agreed within 0.13 meV per atom in nine of ten, but about one magnetic run in fifty ended in another state."}, "notes": ["A learned potential took the relaxation's first steps, and DFT finished it. No distortion of lower symmetry was looked for, except any that an order of spins or orbitals brings, so the crystal may be unstable against one.", "The hull is built from a list of measured and predicted phases of these elements, in the same method. Most of those were relaxed by a learned potential and then loosely by DFT, which in a few left the potential's cell as it was.", "The states at the Fermi level are averaged over about 0.1 eV.", "A label such as Mg1 counts that element's sites, in the structure's order.", "The formation energy is relative to hcp Mg, tetragonal In and α-Ga.", "Our list of phases has no other structure of this formula, so none was compared."], "values": {"formation_energy_eV_per_atom": -0.079, "energy_above_hull_meV_per_atom": 79, "cohesive_energy_eV_per_atom": 2.21, "band_gap_eV": 0.0, "states_at_fermi_level_per_eV_per_atom": 0.28, "unenhanced_sommerfeld_coefficient_mJ_per_K2_per_mol_of_atoms": 0.66, "density_g_per_cm3": 3.89, "volume_Å3_per_atom": 21.44, "magnetic_order": "none", "dimensions_of_bonding": 3, "is_polar": false, "nearest_neighbours_Å": {"Mg–Ga": 2.77, "Mg–In": 2.99}, "neighbours": {"Mg1": "4 Ga (1 at 2.77 and 3 at 2.93 Å), 1 In at 3.03 Å and 6 Mg (3 at 3.22 and 3 at 3.28 Å)", "Mg2": "4 Ga (3 at 2.83 and 1 at 3.17 Å), 3 In at 2.99 Å and 3 Mg at 3.28 Å", "In": "8 Mg (6 at 2.99 and 2 at 3.03 Å) and 6 Ga at 3.36 Å", "Ga": "8 Mg at 2.77 to 3.17 Å and 3 In at 3.36 Å"}, "lowest_mixture_of_other_formulas": [{"formula": "MgGa", "space_group": "Cmcm", "share_of_atoms": 0.476, "formation_energy_eV_per_atom": -0.173, "structure_is_by_analogy": true}, {"formula": "Mg6In2Ga", "space_group": "P-62m", "share_of_atoms": 0.429, "formation_energy_eV_per_atom": -0.145, "structure_is_from": "Alexandria"}, {"formula": "MgIn", "space_group": "P4/mmm", "share_of_atoms": 0.095, "formation_energy_eV_per_atom": -0.136, "structure_is_from": "the Materials Project"}], "energy_above_that_mixture_meV_per_atom": 79}, "structure": {"cell": {"a": 4.726, "c": 23.271}, "sites": [["Mg", "6c", 0, 0, 0.1301], ["Mg", "6c", 0, 0, 0.3855], ["In", "3a", 0, 0, 0], ["Ga", "6c", 0, 0, 0.2493]], "relaxed_in": "r²SCAN", "before_relaxation": {"source": "a calculated one from the Alexandria database", "space_group": "R-3m", "cell": {"a": 4.776, "c": 23.479}, "sites": [["Mg", "6c", 0, 0, 0.1308], ["Mg", "6c", 0, 0, 0.3878], ["In", "3a", 0, 0, 0], ["Ga", "6c", 0, 0, 0.2491]]}}, "notes_on_the_results": {"notes": ["No moments survive from a start with parallel spins."]}, "run_times": {"relaxation_and_ground_state": ["The learned potential PET-MAD, first guess at the structure, which DFT may not use (7 atoms): 13 s on 4 vCPUs (AMD EPYC).", "r²SCAN single point, 4 runs (7 atoms): from 6 s (256 k-points, light settings) to 15 s (784 k-points) on 4 vCPUs (Intel Xeon), summing to 46 s.", "r²SCAN relaxation (7 atoms, 256 k-points, 5 steps): 21 s on 4 vCPUs (Intel Xeon).", "r²SCAN relaxation (7 atoms, 784 k-points, 5 steps): 11 s on 16 vCPUs (Intel Xeon).", "r²SCAN single point with band energies (7 atoms, 338 k-points, bands at 154 k-points): 23 s on 4 vCPUs (Intel Xeon).", "Together these used 9.8 vCPU-minutes."]}}